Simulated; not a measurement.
{"formula": "La2Ni2Ru", "space_group": "C2/c", "property": "Mössbauer parameters", "of": {"nucleus": "99Ru"}, "method": {"name": "r²SCAN", "program": "dft", "known_error": "In our tests its isomer shifts missed 11 measured ones by 0.06 mm/s on average, of a range of 1.9."}, "notes": ["The parameters are for atoms at rest. Velocities are for the γ ray of 89.4 keV. The coupling is eQVzz, for the excited level's tabulated quadrupole moment Q of +231 mb (Stone, IAEA, INDC(NDS)-0833, 2021).", "The isomer shift is against Ru metal, from the density at the nucleus by a straight line that is fitted to the measured shifts of 11 sites. Four of those are complex ions, which we calculated in salts of our own choice. We haven't compared this nucleus's calculated couplings with measured ones.", "Where the asymmetry is near 1, the signs and Vzz's axis say little."], "values": {"sites": {"Ru": {"isomer_shift_mm_per_s": 0.06, "quadrupole_coupling_mm_per_s": 0.64, "Vzz_1e21_V_per_m2": 8.22, "asymmetry": 0.83, "Vzz_axis": "towards a neighbouring La"}}}, "structure": {"cell": {"a": 8.435, "b": 5.736, "c": 8.448, "beta": 103.48}, "sites": [["La", "8f", 0.1589, 0.1165, 0.1566], ["Ni", "8f", 0.1179, 0.3749, 0.4986], ["Ru", "4e", 0, 0.6195, 0.25]], "relaxed_in": "r²SCAN", "starting_structure": "a calculated one from the Alexandria database"}, "ground_state": {"method": "r²SCAN", "program": "dft", "energy_above_hull_meV_per_atom": 45, "magnetic_order": "none"}, "notes_on_the_results": {"notes": ["By Löwdin's projections, Ru's d orbitals hold 7.48 electrons, and dxy + dx²−y² − (dxz + dyz)/2 − dz² is −0.14, with z along the axis of Vzz. These counts move charge from anions to cations, so they compare only between sites with like neighbours, and to about 0.03 electron. A positive imbalance makes Vzz more positive, but uneven p orbitals, which aren't counted, often outweigh it."]}, "run_times": {"this_property": ["r²SCAN single point with electric field gradients, 2 runs (10 atoms): 44 s (1,014 k-points) and 98 s (2,048 k-points) on 16 vCPUs (Intel Xeon).", "r²SCAN single point (10 atoms, 500 k-points): 32 s on 16 vCPUs (Intel Xeon).", "Together these used 46 vCPU-minutes."]}}